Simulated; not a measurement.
{"formula": "K3Cd2Cl2F5", "space_group": "I4/mmm", "property": "spin–orbit splittings at the band edges", "method": {"name": "r²SCAN with spin–orbit coupling", "program": "dft", "known_error": "In our tests on 11 semiconductors with no atom heavier than tellurium, r²SCAN's split-off energies were typically 5% under the measured ones (in Carrier and Wei, arXiv:cond-mat/0403409), while its gaps are usually too narrow, and its spin splittings have had only one test against measurement (Sakano et al., arXiv:1205.3005)."}, "notes": ["The bands, and so the gap, were made self-consistent with spin–orbit coupling, with no atom moved.", "The crystal has an inversion, which with time reversal keeps every level twofold, so no band's spins are split.", "Coordinates of k are in the reciprocal axes of the conventional cell.", "The remaining notes are on the crystal's structure and ground state.", "The gap of a halide in r²SCAN is typically 25 to 35% too narrow, by our tests."], "structure": {"cell": {"a": 4.439, "c": 24.033}, "sites": [["K", "2a", 0, 0, 0], ["K", "4e", 0, 0, 0.1694], ["Cd", "4e", 0, 0, 0.409], ["Cl", "4e", 0, 0, 0.3029], ["F", "2b", 0, 0, 0.5], ["F", "8g", 0, 0.5, 0.0869]], "relaxed_in": "r²SCAN", "starting_structure": "a calculated one from the Alexandria database"}, "values": {"r²SCAN_gap_without_the_coupling_eV": 4.25, "r²SCAN_gap_with_the_coupling_eV": 4.24, "valence_top_at": "zone-boundary point k = (0.5, 0.5, 0)", "conduction_bottom_at": "Γ", "valence_spin_splitting_meV": 0, "valence_spin_splitting_coefficient_α_eV_Å": 0, "conduction_spin_splitting_meV": 0, "conduction_spin_splitting_coefficient_α_eV_Å": 0}, "ground_state": {"method": "r²SCAN", "program": "dft", "energy_above_hull_meV_per_atom": 8, "magnetic_order": "none"}, "notes_on_the_results": {"notes": ["Without the coupling, neither edge is a threefold level that lies clear of the other bands, so no split-off energy is given."]}, "run_times": {"this_property": ["r²SCAN+SOC single point with band energies (12 atoms, 49 k-points, with a search for the band edges over many further k-points): 19 s on 16 vCPUs (Intel Xeon)."]}}